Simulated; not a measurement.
{"formula": "Mn3NiAl4", "space_group": "P4/mmm", "property": "optical response and colour of a metal", "method": {"name": "r²SCAN", "program": "dft", "known_error": "In our tests on 21 metals, its reflectance near 633 nm missed the measured one by 4 percentage points in the median, but by 19 to 28 in copper, TiN and AuAl₂, and in an earlier test by 38 in VN."}, "notes": ["The spectrum is that of independent particles, without local fields or spin–orbit coupling. The free electrons' damping isn't calculated, but taken as 0.1 eV. The transitions between bands are smeared by 0.1 eV, and their lifetimes, which would smooth peaks and dips, are left out.", "A reflectance is a flat surface's at normal incidence, and the colour is that of its mirror reflection in daylight. They and ε are means over polarisations. The film is free-standing and has that mean ε, and the sunlight is AM1.5G. The sphere is far smaller than the wavelength, and a value for a range is a mean over photon energy.", "These are the figures of the magnetic order that is given, and can change much with that order. The plasma energy and colour can be far off if the moments are false.", "The lowest plasmon is taken as the first energy at which ε₁ rises through zero with an ε₂ under 2, or under 5 if that zero is sharp. The strongest peak of energy loss can lie far higher. Over 8 eV ε₁ often grazes zero, so the plasmon can be many eV wide, and another zero could have counted. Its energy hasn't been tested against measurement.", "The remaining notes are on the crystal's structure and ground state.", "r²SCAN can give a metal moments that are too large, or that the real one lacks, and can choose the wrong order.", "r²SCAN's large moments on Mn made several metals' volumes over 5% too large in our tests."], "caution": "The crystal's structure or ground state is in some doubt; see the notes after the results.", "values": {"unscreened_plasma_energy_of_free_electrons_eV": 4.16, "least_unscreened_plasma_energy_over_polarisations_eV": 3.76, "polarisation_of_plasmon_and_onset": "along c", "lowest_plasmon_eV": 17.78, "interband_onset_eV": null, "reflectance_percent": {"450 nm": 46, "550 nm": 49, "633 nm": 53, "650 nm": 54}, "permittivity_at_633_nm": {"ε1": -1.8, "ε2": 17}, "interband_ε2": {"0.5 eV": 56, "0.75 eV": 44, "1 eV": 33, "1.25 eV": 27, "1.5 eV": 21, "2 eV": 16, "3 eV": 13, "5 eV": 8.9}, "plasmonic_quality_−ε1/ε2_at_633_nm": 0.11, "colour_CIELAB": {"L*": 76, "a*": 1, "b*": 4, "C*": 4}, "sunlight_absorbed_by_an_opaque_piece_percent": 43, "daylight_through_a_10_nm_film_percent": 28, "width_of_hyperbolic_range_eV": 0.0, "absorption_of_a_small_sphere_in_water_um2_per_um3": {"400 to 700 nm": 17, "700 to 1350 nm": 5.4}, "mean_interband_ε2_from_800_to_2500_nm": 35}, "structure": {"cell": {"a": 2.793, "c": 13.626}, "sites": [["Mn", "1a", 0, 0, 0], ["Mn", "2g", 0, 0, 0.2607], ["Ni", "1b", 0, 0, 0.5], ["Al", "2h", 0.5, 0.5, 0.13], ["Al", "2h", 0.5, 0.5, 0.3905]], "relaxed_in": "r²SCAN", "starting_structure": "a guess, made by putting other elements into another crystal's structure, and relaxing or resizing it with learned potentials"}, "ground_state": {"method": "r²SCAN", "program": "dft", "energy_above_hull_meV_per_atom": 5, "magnetic_order": "ferrimagnetic"}, "notes_on_the_results": {"notes": ["The free electrons' plasma energy is 4.16 eV (3.8 across c and 4.8 along c). The plasmon is given for light polarised along c, where the crystal conducts best. That polarisation's ε₁ first rises through zero at 2.55 eV, but with an ε₂ of 12 that is too damped to count as a plasmon. The lowest zero that is sharp, or has little loss, is the plasmon at 17.78 eV.", "For light polarised along c, the ε₂ of the transitions between bands is already over 1 at 0.3 eV, the lowest energy that is looked at, so no onset is given. A clear window, in which it stays under 1 just above the plasmon, is looked for only where the plasmon lies under 5 eV.", "The absorption of a small sphere of it in water has no strong, clear peak between 0.5 and 5 eV, but rises to 49 μm² per μm³ by 5 eV. The sphere's plasmon needs ε₁ near −3.5 and a small ε₂.", "From 3.57 eV to 4.83 eV, ε₁ is negative for one polarisation and positive for another, and that is the widest of several such stretches. But to count as hyperbolic it has to be larger in size than ε₂ in both, and no such range is 0.05 eV wide. Within that stretch it comes nearest at 4.42 eV, where ε is 2.7 + 9.5i across c and −2.2 + 7.8i along c.", "The remaining notes are on the crystal's structure and ground state.", "Learned potentials relaxed some other structures of this formula and put them higher, and DFT didn't calculate them, so one may still be lower."]}, "run_times": {"this_property": ["r²SCAN single point with independent-particle optics (8 atoms, 900 k-points, 450-point k-mesh for the optics, 94 bands, k·p interpolation between the k-points, spin-polarised): 2.9 min on 4 vCPUs (AMD EPYC)."]}}